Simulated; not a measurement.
{"formula": "CH8AsN3O4", "space_group": "P2_1/c", "property": "band gap", "method": {"name": "HSE06, without phonons or spin–orbit coupling, but for the values that name the coupling", "program": "dft", "known_error": "In our tests on crystals of molecules or rare-gas atoms, HSE06's gap was 2 to 4.6 eV narrower than our G₀W₀'s and 3.8 narrower than one measured band gap, though 0.3 above one edge of absorption."}, "notes": ["Coordinates of k are in the reciprocal axes of the conventional cell."], "values": {"band_gap_eV": 5.74, "gap_type": "indirect, but nearly direct", "valence_top_at": "zone-boundary point k = (0.5, 0, 0)", "conduction_bottom_at": "Γ", "least_direct_gap_eV": 5.76, "least_direct_gap_at": "Γ", "band_gap_with_spin_orbit_eV": 5.74}, "structure": {"cell": {"a": 5.968, "b": 13.267, "c": 7.753, "beta": 91.72}, "sites": [["C", "4e", 0.1065, 0.1197, 0.0472], ["H", "4e", 0.0887, 0.1475, 0.3025], ["H", "4e", 0.0895, 0.1032, 0.7882], ["H", "4e", 0.139, 0.6668, 0.6283], ["H", "4e", 0.1466, 0.6849, 0.318], ["H", "4e", 0.2604, 0.5369, 0.0636], ["H", "4e", 0.3862, 0.0618, 0.173], ["H", "4e", 0.3811, 0.0599, 0.9454], ["H", "4e", 0.4594, 0.2192, 0.3591], ["As", "4e", 0.4661, 0.6325, 0.8903], ["O", "4e", 0.2186, 0.5888, 0.9743], ["O", "4e", 0.3835, 0.7249, 0.7582], ["O", "4e", 0.3883, 0.0409, 0.7013], ["O", "4e", 0.368, 0.1746, 0.4384], ["N", "4e", 0.0012, 0.1465, 0.1886], ["N", "4e", 0.0095, 0.1305, 0.8917], ["N", "4e", 0.3111, 0.0797, 0.0583]], "relaxed_in": "r²SCAN+rVV10", "starting_structure": "a measured one from the Crystallography Open Database"}, "ground_state": {"method": "r²SCAN+rVV10", "program": "dft", "energy_above_hull_meV_per_atom": 56, "band_gap_eV": 4.56, "magnetic_order": "none"}, "notes_on_the_results": {"notes": ["Spin–orbit coupling doesn't change the gap in r²SCAN on this structure, and so is taken not to change HSE06's.", "The remaining notes are on the crystal's structure and ground state.", "Its volume ends 6% smaller than in the measured structure from which it began. The calculation leaves out thermal and zero-point expansion."]}, "run_times": {"this_property": ["HSE06 single point with band energies (68 atoms, 12 k-points, bands at 6 k-points): 68 s on 32 vCPUs (Intel Xeon).", "r²SCAN single point, 2 runs (68 atoms): 14 s (18 k-points) and 32 s (84 k-points) on 16 vCPUs (Intel Xeon).", "r²SCAN single point with band energies, 2 runs (68 atoms, 18 k-points): 6 s (bands at 10 k-points) and 36 s (bands at 75 k-points) on 16 vCPUs (AMD EPYC).", "r²SCAN+SOC single point with band energies (68 atoms, 18 k-points, with a search for the band edges over many further k-points): 24 s on 16 vCPUs (AMD EPYC).", "Together these used 66 vCPU-minutes.", "Of these, the runs added for a study of the band edges with spin–orbit coupling (methods run: r²SCAN, r²SCAN+SOC) used 30 vCPU-minutes.", "A calculation may also rest on runs that weren't added for it."]}}